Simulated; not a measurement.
{"subject": "A step of wet etching: the Si–O bond of SiF₃–OSi(OH)₃, attacked in water by H₂O₂, keeping its O–O bond, with 3 further water molecules", "context": "The cluster is a free molecule that stands for one site of SiO₂, with no lattice to hold it. The etchant is met in peroxide baths. Clusters and etchants are crossed systematically, so this needn't be a workable etch, and one step's rate isn't a film's etch rate.", "cluster_smiles": "O[Si](O)(O)[O:2][Si:1](F)(F)F", "etchant_smiles": "[OH:3]O", "numbered_atoms": "1 is the centre, 2 leaves it, and 3 or an atom like it attacks. Protons on N, O, S and halogens are free to move, so the names are of the starting forms.", "total_charge": 0, "method": {"search": "A learned potential (OrbMol-v2), with a correction for the solvent that we fitted to DFT, searched at random for the complexes, intermediates and saddles, with protons passing directly or by way of the other molecules. It kept only paths on which the named etchant breaks the named bond, though a water may bind the centre too, and which leave the cluster's other bonds whole. So an attack by another of the molecules, on another bond or on a capping group may be faster. Most of that search ran on a quicker network that we taught to copy the potential, which then refined the lowest. All structures are closed shells, so no path by way of radicals, or of the solid's own electrons and holes, was searched.", "structures_and_vibrations": "B3LYP-D4 in PySCF, in a C-PCM continuum of water with SMD's radii (but at least 2 Å for metals), then converged the lowest candidates, followed each saddle downhill to both its ends by relaxations in short steps, and gave the vibrations, by differences of its forces. Its basis is def2-SVP on H to F, and def2-TZVP on heavier atoms without the main groups' f functions, with diffuse functions on N, chalcogens and halogens. Every structure, vibration and energy here is from DFT or beyond. ", "energies": "Final energies are single points by PySCF, in the def2-TZVPD basis with density fitting, in SMD's continuum of water at 25 °C, with SMD18's radii for Br and I and at least 2 Å for each metal. Elements past Kr have def2's scalar-relativistic core potentials, and there is no other relativity, no spin–orbit coupling and no counterpoise correction. The second continuum is C-PCM, with 1.2 times the van der Waals radii (1.32 Å for H, and at least 2.4 Å for metals) and no surface tensions. The values in a vacuum are on the same structures. There most ions with two or more negative charges don't bind their last electrons, which only the basis holds in. CCSD(T) is a composite estimate of its basis limit in a vacuum, with ωB97M-V's solvation energy added: Hartree–Fock in quadruple zeta, MP2's correlation extrapolated from triple and quadruple zeta (both by PySCF), and Psi4's DLPNO-CCSD(T) less its local MP2 in triple zeta, with its normal cut-offs, but for a tight one on pairs and looser ones on triples. The bases are jun-cc-pV(n+d)Z for H, B to F and Al to Cl, cc-pwCVnZ for the d block, and aug-cc-pwCVnZ less its highest diffuse shell for the heavier p block, with core potentials from Cu on. The d block's outer cores and the heavier p block's d shells are correlated, and other cores are frozen. On 14 small reactions of ours, the local approximation was 0.014 eV (0.6% of their mean size) from canonical CCSD(T) on average, and at most 0.04 eV (3%), and bound every complex a little too weakly.", "charges_and_bond_orders": "Charges, Wiberg's bond orders (both in intrinsic atomic orbitals) and frontier levels are ωB97M-V's in SMD. Atoms are numbered by their lines in that point's own structure, and angles are in degrees.", "free_energies": "A free energy adds to each method's energy the zero-point and thermal terms of a rigid rotor and harmonic oscillator, with Grimme's free-rotor entropy for soft modes, at 1 mol/L. Each state is the lowest arrangement that was found for it, with no symmetry number or entropy of conformers, so values are for one bond. Changes of conformer and of hydrogen bonds, the moves of protons away from an intermediate's centre or within the reactants' and products' complexes, and a metal's uptake of water are all taken to be fast.", "barriers_and_rates": "The barrier is the largest rise in free energy along the path, from the separate reactants, their complex, or any intermediate that is reached before that rise's top. B3LYP-D4, with estimated thermal terms, judges which minima off the path are so reached. But where such a minimum seemed deep enough to raise the barrier, and its way in lay within about 30 kJ/mol of that top, ωB97M-V at 25 °C settles it for all methods. Every method's barrier is along the path that is lowest by ωB97M-V, which needn't be its own lowest. Rates are Eyring's, with no tunnelling or recrossing. The continuum is that of pure water at 25 °C at every temperature, which is a rough stand-in for a hot or concentrated bath, and its own entropy is counted in the energy. Bringing molecules together costs a gas's entropy here, so a barrier from the separate reactants probably grows too fast with temperature, by roughly 15 kJ/mol in 100 K, and these rates give no reliable activation energy."}, "known_errors": "These calculations missed their check against measurements, in every method. On 31 measured rates of molecules in water, ωB97M-V's barriers are 13 kJ/mol (17%) off on average, which is over a hundredfold in rate. It orders 49 of 53 clearly different pairs of molecules' rates rightly, but its differences are about as far off as the measured ones are large. Against 19 etch rates of Si, Ge and their compounds, each taken as one site's barrier, it's 27 kJ/mol (30%) off, and orders only 16 of 21 clear pairs rightly, so it doesn't predict selectivities. Its 22 activation energies are 30 kJ/mol (51%) too low on average. No molecule tested an oxidation, fluoride's attack on Si, or any bond of Si or Ge but Si–O, and nothing tested HfO₂, ZrO₂, a low-k film or any III–V compound but AlN. For Si–O bonds, ωB97M-V's barriers are 13 kJ/mol (19%) too high on average for four methylsiloxanes with H₃O⁺ and OH⁻, but 30 (30%) too low against six etch rates of silica. In our own tests, three new searches in place of the one, with an earlier and less thorough way of following them up, moved 102 barriers by 4 kJ/mol (6%) on average, 13 of them by over 10, and by at most 26. Converging and vibrating the structures again in a triple-zeta basis on every atom moved 21 smaller cases' barriers by 1.2 kJ/mol (1.4%) on average, and by at most 4. The forces leave out the grid's response. Adding it, on a finer grid, moved 34 structures' free energies by 0.3 kJ/mol on average (0.4% of a typical barrier), and by at most 3.", "separate_reactants": {"about": "The zero of every level is the cluster alone at 1 mol/L, and the etchant together with its waters at 1 mol/L, each in the continuum.", "cluster": {"centre": "Si6", "centre's_charge": 2.16, "centre's_neighbours": [{"atoms": "Si6–O5", "group": "O(Si), which leaves", "length_ang": 1.58, "bond_order": 0.79, "charge": -1.03, "hydrogen_bonds_accepted": 0}, {"atoms": "Si6–F7", "group": "F", "length_ang": 1.584, "bond_order": 0.66, "charge": -0.57, "hydrogen_bonds_accepted": 0, "angle_from_the_leaving_atom": 112}, {"atoms": "Si6–F8", "group": "F", "length_ang": 1.582, "bond_order": 0.67, "charge": -0.57, "hydrogen_bonds_accepted": 0, "angle_from_the_leaving_atom": 111}, {"atoms": "Si6–F9", "group": "F", "length_ang": 1.584, "bond_order": 0.66, "charge": -0.57, "hydrogen_bonds_accepted": 0, "angle_from_the_leaving_atom": 112}], "highest_filled_eV": -11.769, "lowest_empty_eV": 0.443, "imaginary_modes_counted_as_real_per_cm": ["36i"]}, "etchant_with_its_waters": {"molecules": "H₂O₂ + 3 H₂O", "highest_filled_eV": -10.452}}, "mechanism": "associative: the centre takes a new group, and the bond breaks afterwards", "lowest_path_found": [{"point": "the reactants' complex", "molecules": "Si₂H₃O₄F₃ + H₂O₂ + 3 H₂O", "free_energy_at_25_C_kJ_per_mol": {"ωB97M-V": 15.4, "PBE0-D3(BJ)": 14.9, "r²SCAN-D4": 9.5, "LC-ωPBE-D3(BJ)": 20.2, "ωB97M-V in C-PCM": 13.3}, "energy_without_thermal_terms_by_ωB97M-V_kJ_per_mol": -50.4, "centre": "Si6", "centre's_charge": 2.13, "centre's_neighbours": [{"atoms": "Si6–O5", "group": "O(Si), which leaves", "length_ang": 1.579, "bond_order": 0.79, "charge": -1.02, "hydrogen_bonds_accepted": 0}, {"atoms": "Si6–F7", "group": "F", "length_ang": 1.593, "bond_order": 0.65, "charge": -0.58, "hydrogen_bonds_accepted": 0, "angle_from_the_leaving_atom": 108}, {"atoms": "Si6–F8", "group": "F", "length_ang": 1.584, "bond_order": 0.66, "charge": -0.57, "hydrogen_bonds_accepted": 0, "angle_from_the_leaving_atom": 114}, {"atoms": "Si6–F9", "group": "F", "length_ang": 1.585, "bond_order": 0.66, "charge": -0.57, "hydrogen_bonds_accepted": 0, "angle_from_the_leaving_atom": 115}]}, {"point": "saddle 1", "what": "Between the two ends of its descents, Si6–O11 forms and H19 moves from O11 to O13.", "unstable_mode_per_cm": "131i", "that_mode_mostly_changes": ["Si6–O11"], "free_energy_at_25_C_kJ_per_mol": {"ωB97M-V": 26.1, "PBE0-D3(BJ)": 25.9, "r²SCAN-D4": 18.4, "LC-ωPBE-D3(BJ)": 29.0, "ωB97M-V in C-PCM": 27.3}, "energy_without_thermal_terms_by_ωB97M-V_kJ_per_mol": -39.1, "centre": "Si6", "centre's_charge": 2.08, "centre's_neighbours": [{"atoms": "Si6–O5", "group": "O(Si), which leaves", "length_ang": 1.597, "bond_order": 0.74, "charge": -1.02, "hydrogen_bonds_accepted": 0}, {"atoms": "Si6–F7", "group": "F", "length_ang": 1.599, "bond_order": 0.63, "charge": -0.57, "hydrogen_bonds_accepted": 0, "angle_from_the_leaving_atom": 119}, {"atoms": "Si6–F8", "group": "F", "length_ang": 1.623, "bond_order": 0.6, "charge": -0.6, "hydrogen_bonds_accepted": 0, "angle_from_the_leaving_atom": 101}, {"atoms": "Si6–F9", "group": "F", "length_ang": 1.596, "bond_order": 0.64, "charge": -0.57, "hydrogen_bonds_accepted": 0, "angle_from_the_leaving_atom": 118}, {"atoms": "Si6–O11", "group": "OH(O)", "length_ang": 2.243, "bond_order": 0.23, "charge": -0.4, "hydrogen_bonds_accepted": 0, "angle_from_the_leaving_atom": 87}], "other_changing_bonds": [{"atoms": "O11–H19", "length_ang": 1.033, "bond_order": 0.65}, {"atoms": "O13–H19", "length_ang": 1.525, "bond_order": 0.19}]}, {"point": "intermediate 1", "what": "an adduct", "molecules": "Si₂H₄O₆F₃⁻ + H₃O⁺ + 2 H₂O", "free_energy_at_25_C_kJ_per_mol": {"ωB97M-V": 25.1, "PBE0-D3(BJ)": 20.8, "r²SCAN-D4": 12.0, "LC-ωPBE-D3(BJ)": 23.1, "ωB97M-V in C-PCM": 38.1}, "energy_without_thermal_terms_by_ωB97M-V_kJ_per_mol": -48.5, "centre": "Si6", "centre's_charge": 2.02, "centre's_neighbours": [{"atoms": "Si6–O5", "group": "O(Si), which leaves", "length_ang": 1.644, "bond_order": 0.68, "charge": -1.02, "hydrogen_bonds_accepted": 0}, {"atoms": "Si6–F7", "group": "F", "length_ang": 1.639, "bond_order": 0.58, "charge": -0.6, "hydrogen_bonds_accepted": 0, "angle_from_the_leaving_atom": 120}, {"atoms": "Si6–F8", "group": "F", "length_ang": 1.676, "bond_order": 0.54, "charge": -0.64, "hydrogen_bonds_accepted": 0, "angle_from_the_leaving_atom": 93}, {"atoms": "Si6–F9", "group": "F", "length_ang": 1.631, "bond_order": 0.6, "charge": -0.6, "hydrogen_bonds_accepted": 0, "angle_from_the_leaving_atom": 117}, {"atoms": "Si6–O11", "group": "O(O)", "length_ang": 1.81, "bond_order": 0.49, "charge": -0.52, "hydrogen_bonds_accepted": 1, "angle_from_the_leaving_atom": 95}]}, {"point": "saddle 2", "what": "Between the two ends of its descents, Si6–O13 forms.", "unstable_mode_per_cm": "40i", "that_mode_mostly_changes": ["Si6–O13"], "free_energy_at_25_C_kJ_per_mol": {"ωB97M-V": 55.6, "PBE0-D3(BJ)": 58.3, "r²SCAN-D4": 44.9, "LC-ωPBE-D3(BJ)": 57.9, "ωB97M-V in C-PCM": 59.9}, "energy_without_thermal_terms_by_ωB97M-V_kJ_per_mol": -17.2, "centre": "Si6", "centre's_charge": 1.99, "centre's_neighbours": [{"atoms": "Si6–O5", "group": "O(Si), which leaves", "length_ang": 1.683, "bond_order": 0.6, "charge": -1.02, "hydrogen_bonds_accepted": 0}, {"atoms": "Si6–F7", "group": "F", "length_ang": 1.671, "bond_order": 0.55, "charge": -0.63, "hydrogen_bonds_accepted": 0, "angle_from_the_leaving_atom": 92}, {"atoms": "Si6–F8", "group": "F", "length_ang": 1.651, "bond_order": 0.57, "charge": -0.61, "hydrogen_bonds_accepted": 0, "angle_from_the_leaving_atom": 158}, {"atoms": "Si6–F9", "group": "F", "length_ang": 1.638, "bond_order": 0.58, "charge": -0.61, "hydrogen_bonds_accepted": 0, "angle_from_the_leaving_atom": 102}, {"atoms": "Si6–O11", "group": "O(O)", "length_ang": 1.788, "bond_order": 0.52, "charge": -0.5, "hydrogen_bonds_accepted": 1, "angle_from_the_leaving_atom": 83}, {"atoms": "Si6–O13", "group": "OH₂", "length_ang": 2.549, "bond_order": 0.12, "charge": -0.71, "hydrogen_bonds_accepted": 1, "angle_from_the_leaving_atom": 81}]}, {"point": "intermediate 2", "what": "an adduct", "molecules": "Si₂H₆O₇F₃⁻ + H₃O⁺ + H₂O", "free_energy_at_25_C_kJ_per_mol": {"ωB97M-V": 41.9, "PBE0-D3(BJ)": 45.6, "r²SCAN-D4": 30.0, "LC-ωPBE-D3(BJ)": 42.7, "ωB97M-V in C-PCM": 48.8}, "energy_without_thermal_terms_by_ωB97M-V_kJ_per_mol": -34.4, "centre": "Si6", "centre's_charge": 1.94, "centre's_neighbours": [{"atoms": "Si6–O5", "group": "O(Si), which leaves", "length_ang": 1.704, "bond_order": 0.58, "charge": -1.03, "hydrogen_bonds_accepted": 0}, {"atoms": "Si6–F7", "group": "F", "length_ang": 1.672, "bond_order": 0.54, "charge": -0.63, "hydrogen_bonds_accepted": 0, "angle_from_the_leaving_atom": 94}, {"atoms": "Si6–F8", "group": "F", "length_ang": 1.692, "bond_order": 0.51, "charge": -0.61, "hydrogen_bonds_accepted": 1, "angle_from_the_leaving_atom": 173}, {"atoms": "Si6–F9", "group": "F", "length_ang": 1.689, "bond_order": 0.52, "charge": -0.6, "hydrogen_bonds_accepted": 1, "angle_from_the_leaving_atom": 94}, {"atoms": "Si6–O11", "group": "O(O)", "length_ang": 1.813, "bond_order": 0.49, "charge": -0.5, "hydrogen_bonds_accepted": 1, "angle_from_the_leaving_atom": 85}, {"atoms": "Si6–O13", "group": "OH₂", "length_ang": 1.979, "bond_order": 0.35, "charge": -0.68, "hydrogen_bonds_accepted": 0, "angle_from_the_leaving_atom": 90}]}, {"point": "saddle 3", "what": "Between the two ends of its descents, H19 moves from O14 to O5.", "unstable_mode_per_cm": "450i", "that_mode_mostly_changes": ["O5–H19", "O14–H19"], "free_energy_at_25_C_kJ_per_mol": {"ωB97M-V": 48.8, "PBE0-D3(BJ)": 53.2, "r²SCAN-D4": 37.8, "LC-ωPBE-D3(BJ)": 48.2, "ωB97M-V in C-PCM": 57.6}, "energy_without_thermal_terms_by_ωB97M-V_kJ_per_mol": -19.1, "centre": "Si6", "centre's_charge": 1.95, "centre's_neighbours": [{"atoms": "Si6–O5", "group": "O(Si), which leaves", "length_ang": 1.872, "bond_order": 0.42, "charge": -0.92, "hydrogen_bonds_accepted": 1}, {"atoms": "Si6–F7", "group": "F", "length_ang": 1.685, "bond_order": 0.51, "charge": -0.62, "hydrogen_bonds_accepted": 0, "angle_from_the_leaving_atom": 86}, {"atoms": "Si6–F8", "group": "F", "length_ang": 1.676, "bond_order": 0.54, "charge": -0.64, "hydrogen_bonds_accepted": 0, "angle_from_the_leaving_atom": 175}, {"atoms": "Si6–F9", "group": "F", "length_ang": 1.663, "bond_order": 0.54, "charge": -0.62, "hydrogen_bonds_accepted": 0, "angle_from_the_leaving_atom": 90}, {"atoms": "Si6–O11", "group": "O(O)", "length_ang": 1.771, "bond_order": 0.56, "charge": -0.57, "hydrogen_bonds_accepted": 0, "angle_from_the_leaving_atom": 89}, {"atoms": "Si6–O12", "group": "OH₂", "length_ang": 1.886, "bond_order": 0.41, "charge": -0.7, "hydrogen_bonds_accepted": 0, "angle_from_the_leaving_atom": 88}], "other_changing_bonds": [{"atoms": "O5–H19", "length_ang": 1.208, "bond_order": 0.4}, {"atoms": "O14–H19", "length_ang": 1.205, "bond_order": 0.42}]}, {"point": "intermediate 3", "what": "an adduct", "molecules": "Si₂H₇O₇F₃ + 2 H₂O", "free_energy_at_25_C_kJ_per_mol": {"ωB97M-V": 39.7, "PBE0-D3(BJ)": 48.0, "r²SCAN-D4": 33.6, "LC-ωPBE-D3(BJ)": 41.9, "ωB97M-V in C-PCM": 46.1}, "energy_without_thermal_terms_by_ωB97M-V_kJ_per_mol": -34.5, "centre": "Si6", "centre's_charge": 1.96, "centre's_neighbours": [{"atoms": "Si6–O5", "group": "OH(Si), which leaves", "length_ang": 1.975, "bond_order": 0.33, "charge": -0.84, "hydrogen_bonds_accepted": 0}, {"atoms": "Si6–F7", "group": "F", "length_ang": 1.662, "bond_order": 0.55, "charge": -0.63, "hydrogen_bonds_accepted": 0, "angle_from_the_leaving_atom": 177}, {"atoms": "Si6–F8", "group": "F", "length_ang": 1.661, "bond_order": 0.54, "charge": -0.63, "hydrogen_bonds_accepted": 0, "angle_from_the_leaving_atom": 85}, {"atoms": "Si6–F9", "group": "F", "length_ang": 1.662, "bond_order": 0.54, "charge": -0.62, "hydrogen_bonds_accepted": 0, "angle_from_the_leaving_atom": 88}, {"atoms": "Si6–O11", "group": "O(O)", "length_ang": 1.774, "bond_order": 0.54, "charge": -0.56, "hydrogen_bonds_accepted": 0, "angle_from_the_leaving_atom": 84}, {"atoms": "Si6–O13", "group": "OH₂", "length_ang": 1.831, "bond_order": 0.45, "charge": -0.71, "hydrogen_bonds_accepted": 0, "angle_from_the_leaving_atom": 87}]}, {"point": "saddle 4", "what": "Between the two ends of its descents, Si6–O5 breaks and H23 moves from O13 to O14.", "unstable_mode_per_cm": "447i", "that_mode_mostly_changes": ["O14–H23", "O13–H23"], "free_energy_at_25_C_kJ_per_mol": {"ωB97M-V": 56.1, "PBE0-D3(BJ)": 59.6, "r²SCAN-D4": 43.7, "LC-ωPBE-D3(BJ)": 59.0, "ωB97M-V in C-PCM": 62.5}, "energy_without_thermal_terms_by_ωB97M-V_kJ_per_mol": -14.1, "centre": "Si6", "centre's_charge": 1.99, "centre's_neighbours": [{"atoms": "Si6–O5", "group": "OH(Si), which leaves", "length_ang": 2.415, "bond_order": 0.16, "charge": -0.88, "hydrogen_bonds_accepted": 0}, {"atoms": "Si6–F7", "group": "F", "length_ang": 1.639, "bond_order": 0.58, "charge": -0.61, "hydrogen_bonds_accepted": 0, "angle_from_the_leaving_atom": 177}, {"atoms": "Si6–F8", "group": "F", "length_ang": 1.653, "bond_order": 0.56, "charge": -0.62, "hydrogen_bonds_accepted": 0, "angle_from_the_leaving_atom": 78}, {"atoms": "Si6–F9", "group": "F", "length_ang": 1.654, "bond_order": 0.56, "charge": -0.61, "hydrogen_bonds_accepted": 0, "angle_from_the_leaving_atom": 80}, {"atoms": "Si6–O11", "group": "O(O)", "length_ang": 1.776, "bond_order": 0.55, "charge": -0.53, "hydrogen_bonds_accepted": 1, "angle_from_the_leaving_atom": 85}, {"atoms": "Si6–O13", "group": "OH", "length_ang": 1.754, "bond_order": 0.55, "charge": -0.78, "hydrogen_bonds_accepted": 1, "angle_from_the_leaving_atom": 84}], "other_changing_bonds": [{"atoms": "O13–H23", "length_ang": 1.21, "bond_order": 0.41}, {"atoms": "O14–H23", "length_ang": 1.206, "bond_order": 0.42}]}, {"point": "the products' complex", "molecules": "SiH₂O₃F₃⁻ + SiH₄O₄ + H₃O⁺ + H₂O", "free_energy_at_25_C_kJ_per_mol": {"ωB97M-V": 49.1, "PBE0-D3(BJ)": 48.0, "r²SCAN-D4": 37.8, "LC-ωPBE-D3(BJ)": 49.9, "ωB97M-V in C-PCM": 64.6}, "energy_without_thermal_terms_by_ωB97M-V_kJ_per_mol": -29.1, "centre": "Si6", "centre's_charge": 2.01, "centre's_neighbours": [{"atoms": "Si6–O5", "group": "OH(Si), which leaves", "length_ang": 4.103, "bond_order": 0, "charge": -0.9, "hydrogen_bonds_accepted": 1}, {"atoms": "Si6–F7", "group": "F", "length_ang": 1.634, "bond_order": 0.6, "charge": -0.6, "hydrogen_bonds_accepted": 0}, {"atoms": "Si6–F8", "group": "F", "length_ang": 1.665, "bond_order": 0.54, "charge": -0.64, "hydrogen_bonds_accepted": 0}, {"atoms": "Si6–F9", "group": "F", "length_ang": 1.692, "bond_order": 0.51, "charge": -0.64, "hydrogen_bonds_accepted": 0}, {"atoms": "Si6–O11", "group": "O(O)", "length_ang": 1.73, "bond_order": 0.59, "charge": -0.52, "hydrogen_bonds_accepted": 1}, {"atoms": "Si6–O13", "group": "OH", "length_ang": 1.674, "bond_order": 0.68, "charge": -0.88, "hydrogen_bonds_accepted": 1}]}], "barrier": {"at_25_C_kJ_per_mol": {"ωB97M-V": 56.1, "PBE0-D3(BJ)": 59.6, "r²SCAN-D4": 44.9, "LC-ωPBE-D3(BJ)": 59.0, "ωB97M-V in C-PCM": 64.6}, "range_over_the_methods_kJ_per_mol": 19.7, "that_range_as_percent_of_ωB97M-V's_barrier": 35, "by_ωB97M-V_it_runs": "from the separate reactants to saddle 4", "its_parts_by_ωB97M-V_kJ_per_mol": {"energy_in_a_vacuum": -12.4, "the_continuum": -1.8, "zero_point_energy": 6.1, "thermal_enthalpy": -7.3, "minus_T_times_entropy": 71.5}, "the_same_rise_by_the_structures'_B3LYP-D4_kJ_per_mol": 52.0}, "rates": [{"celsius": 25, "barrier_by_ωB97M-V_kJ_per_mol": 56.1, "log10_of_the_rate_per_second_with_1_mol_per_L_of_etchant": {"ωB97M-V": 3.0, "PBE0-D3(BJ)": 2.3, "r²SCAN-D4": 4.9, "LC-ωPBE-D3(BJ)": 2.5, "ωB97M-V in C-PCM": 1.5}, "log10_of_the_dilute_rate_constant_from_the_separate_reactants_by_ωB97M-V_L_per_mol_s": 3.0}, {"celsius": 80, "barrier_by_ωB97M-V_kJ_per_mol": 69.2, "log10_of_the_rate_per_second_with_1_mol_per_L_of_etchant": {"ωB97M-V": 2.6, "PBE0-D3(BJ)": 2.1, "r²SCAN-D4": 4.4, "LC-ωPBE-D3(BJ)": 2.2, "ωB97M-V in C-PCM": 1.4}}], "other_minima": [{"point": "intermediate 4", "what": "an adduct", "molecules": "Si₂H₅O₅F₃ + H₂O₂ + 2 H₂O", "free_energy_at_25_C_kJ_per_mol": {"ωB97M-V": 17.8, "PBE0-D3(BJ)": 15.9, "r²SCAN-D4": 11.5, "LC-ωPBE-D3(BJ)": 16.9, "ωB97M-V in C-PCM": 26.1}, "energy_without_thermal_terms_by_ωB97M-V_kJ_per_mol": -58.1, "centre": "Si6", "centre's_charge": 2.05, "centre's_neighbours": [{"atoms": "Si6–O5", "group": "O(Si), which leaves", "length_ang": 1.627, "bond_order": 0.69, "charge": -1.02, "hydrogen_bonds_accepted": 0}, {"atoms": "Si6–F7", "group": "F", "length_ang": 1.627, "bond_order": 0.6, "charge": -0.6, "hydrogen_bonds_accepted": 0, "angle_from_the_leaving_atom": 118}, {"atoms": "Si6–F8", "group": "F", "length_ang": 1.664, "bond_order": 0.56, "charge": -0.63, "hydrogen_bonds_accepted": 0, "angle_from_the_leaving_atom": 96}, {"atoms": "Si6–F9", "group": "F", "length_ang": 1.625, "bond_order": 0.61, "charge": -0.59, "hydrogen_bonds_accepted": 0, "angle_from_the_leaving_atom": 117}, {"atoms": "Si6–O12", "group": "OH₂", "length_ang": 1.867, "bond_order": 0.43, "charge": -0.72, "hydrogen_bonds_accepted": 0, "angle_from_the_leaving_atom": 93}]}], "net_reaction": {"about": "That bond's reaction with the neutral reagent, between separate molecules in the continuum with no explicit water, each at 1 mol/L but for water, which is pure. Against eight measured equilibria, ωB97M-V's net reactions are 28 kJ/mol (109%) too favourable for the four in which HF replaces a borate's OH, and 6 (47%) off on average for the rest.", "smiles": "OO + O[Si](O)(O)O[Si](F)(F)F >> OO[Si](F)(F)F + O[Si](O)(O)O", "free_energy_at_25_C_kJ_per_mol": {"ωB97M-V": 40.4, "PBE0-D3(BJ)": 42.5, "r²SCAN-D4": 38.2, "LC-ωPBE-D3(BJ)": 45.6, "CCSD(T)": 41.3, "ωB97M-V in C-PCM": 40.9}, "energy_without_thermal_terms_by_ωB97M-V_kJ_per_mol": 45.0}, "other_saddles_or_held_points": {"about": "These are the structures' own B3LYP-D4 energies, with no thermal terms, above the reactants' complex. None is on the paths above.", "list": [{"between": ["intermediate 1", "an adduct"], "is_a_saddle": true, "energy_kJ_per_mol": 12.1, "changing_bonds_ang": ["Si–O 2.24", "O–H 1.03", "O–H 1.53"]}, {"between": ["intermediate 4", "an adduct"], "is_a_saddle": true, "energy_kJ_per_mol": 13.0, "changing_bonds_ang": ["O–H 1.18", "O–H 1.24"]}, {"between": ["the reactants' complex", "intermediate 4"], "is_a_saddle": true, "energy_kJ_per_mol": 13.1, "changing_bonds_ang": ["Si–O 2.24"]}, {"between": ["an adduct", "an adduct"], "is_a_saddle": true, "energy_kJ_per_mol": 46.6, "changing_bonds_ang": ["O–H 1.13", "Si–O 2.35", "O–H 1.30"]}, {"between": ["the products' complex", "an adduct"], "is_a_saddle": true, "energy_kJ_per_mol": 54.8, "changing_bonds_ang": ["O–Si 2.09", "O–H 1.30", "O–H 1.14"]}, {"between": ["the products' complex", "an adduct"], "is_a_saddle": true, "energy_kJ_per_mol": 60.2, "changing_bonds_ang": ["O–Si 2.48"]}, {"between": ["intermediate 3", "an adduct"], "is_a_saddle": true, "energy_kJ_per_mol": 61.7, "changing_bonds_ang": ["O–H 1.21", "O–H 1.21"]}]}, "starts_in_the_search": 9565, "series": ["Si–OSi(OH)₃, with OH or F on the centre, in which what changes is the number of F groups on the centre", "SiF–OSi(OH)₃, with F or OSi(OH)₃ on the centre, in which what changes is the number of OSi(OH)₃ groups on the centre", "SiF₃ bound to another Si through O, in which what changes is the group that leaves", "SiF₃ bound to a glass's dopant through O, in which what changes is the group that leaves", "MF₃–OM(OH)₃, in which what changes is the element M", "MF₃–OSi(OH)₃, in which what changes is the element M", "SiF₃–OSi(OH)₃ with each etchant"], "structures_ang": {"the separate cluster": ["O -0.281 1.280 1.276", "Si -0.908 -0.029 0.536", "O -2.305 0.234 -0.246", "O -1.263 -1.268 1.523", "O 0.275 -0.456 -0.522", "Si 1.671 -0.263 -1.237", "F 1.926 1.240 -1.670", "F 1.758 -1.148 -2.545", "F 2.882 -0.685 -0.307", "H -0.795 1.749 1.951", "H -2.367 0.950 -0.896", "H -0.592 -1.604 2.136"], "the reactants' complex": ["O 1.332 2.485 1.917", "Si 0.926 1.405 0.767", "O 1.539 0.003 1.295", "O -0.670 1.339 0.443", "O 1.610 1.874 -0.655", "Si 2.107 1.712 -2.144", "F 3.234 2.805 -2.417", "F 1.003 2.014 -3.239", "F 2.818 0.331 -2.461", "O 0.180 -0.410 -2.062", "O -1.201 -0.062 -1.842", "O 0.530 -2.127 0.000", "O -2.186 0.021 2.125", "O -2.001 -2.490 0.967", "H 1.088 3.415 1.802", "H 1.222 -0.836 0.866", "H -1.276 0.888 1.109", "H 0.331 -1.143 -1.407", "H -1.138 0.524 -1.046", "H -0.363 -2.357 0.359", "H 1.019 -2.960 -0.080", "H -2.202 -0.889 1.746", "H -3.111 0.309 2.146", "H -2.155 -3.238 1.568", "H -2.636 -2.614 0.243"], "saddle 1": ["O 1.609 -0.793 -0.410", "Si 0.487 -0.553 -1.567", "O 0.835 -1.453 -2.877", "O 0.278 1.039 -1.892", "O -0.965 -1.064 -1.063", "Si -2.202 -1.537 -0.171", "F -2.966 -0.452 0.720", "F -3.351 -1.726 -1.301", "F -2.189 -3.036 0.377", "O 0.340 -2.063 1.679", "O -0.865 -1.288 1.612", "O 2.480 1.211 1.106", "O -0.175 1.139 2.033", "O -1.340 2.451 -0.076", "H 1.974 -0.023 0.110", "H 1.743 -1.474 -3.215", "H 0.999 1.563 -2.274", "H 0.887 -1.702 0.935", "H -0.577 -0.317 1.816", "H 3.212 0.985 1.701", "H 2.752 2.030 0.661", "H 0.775 1.212 1.797", "H -0.644 1.643 1.320", "H -0.834 2.017 -0.796", "H -2.262 2.191 -0.227"], "intermediate 1": ["O 1.610 -0.928 -0.442", "Si 0.464 -0.676 -1.578", "O 0.958 -1.540 -2.869", "O 0.283 0.924 -1.920", "O -0.983 -1.172 -1.067", "Si -2.106 -1.412 0.109", "F -2.860 -0.123 0.783", "F -3.366 -1.563 -0.986", "F -2.338 -2.952 0.596", "O 0.115 -2.135 1.547", "O -0.949 -1.163 1.479", "O 2.492 1.062 1.163", "O -0.036 1.164 1.920", "O -0.968 2.510 -0.033", "H 1.991 -0.171 0.070", "H 0.360 -1.650 -3.624", "H 0.998 1.395 -2.376", "H 0.777 -1.778 0.906", "H -0.457 1.739 1.169", "H 3.172 0.803 1.807", "H 2.810 1.888 0.761", "H 0.950 1.144 1.722", "H -0.396 0.201 1.779", "H -1.931 2.422 -0.118", "H -0.590 2.011 -0.795"], "saddle 2": ["O 0.738 1.472 1.789", "Si 1.630 1.117 0.447", "O 2.723 2.321 0.311", "O 2.356 -0.354 0.559", "O 0.575 1.025 -0.745", "Si -0.182 0.206 -2.006", "F 1.286 -0.316 -2.610", "F -0.928 -1.043 -2.788", "F -0.435 1.403 -3.096", "O -2.923 0.081 -1.556", "O -1.651 0.494 -1.028", "O -1.732 0.526 1.484", "O 0.222 -1.775 -0.454", "O -1.429 -1.980 1.707", "H 1.164 1.638 2.644", "H 3.435 2.241 -0.343", "H 3.021 -0.528 1.242", "H -3.334 0.938 -1.771", "H -1.643 -0.485 1.696", "H -0.861 0.943 1.749", "H -1.738 0.555 0.440", "H 1.108 -1.592 -0.077", "H 0.331 -2.558 -1.016", "H -0.927 -2.282 2.481", "H -0.806 -2.047 0.939"], "intermediate 2": ["O 3.175 0.628 0.958", "Si 1.717 -0.103 0.946", "O 1.866 -1.745 0.951", "O 0.925 0.465 2.273", "O 0.792 0.220 -0.311", "Si -0.230 -0.352 -1.548", "F 0.931 -0.180 -2.738", "F -1.278 -1.095 -2.650", "F -0.912 1.163 -1.850", "O -2.711 -1.226 -0.545", "O -1.385 -0.749 -0.209", "O -1.445 2.979 0.117", "O 0.466 -2.186 -1.288", "O -1.601 0.938 1.636", "H 3.852 0.351 0.321", "H 2.497 -2.212 1.518", "H 1.355 0.507 3.141", "H -2.622 -1.412 -1.504", "H -1.269 2.457 -0.696", "H -2.275 3.453 -0.049", "H -1.580 0.213 0.877", "H 1.044 -2.282 -0.488", "H 0.981 -2.515 -2.045", "H -0.703 0.852 2.066", "H -1.591 1.831 1.119"], "saddle 3": ["O 2.067 -0.560 2.612", "Si 1.068 0.345 1.696", "O 1.884 1.523 0.881", "O -0.101 0.930 2.664", "O 0.275 -0.454 0.502", "Si 1.016 -1.220 -1.037", "F 2.463 -1.283 -0.174", "F 1.768 -1.806 -2.415", "F 0.500 -2.721 -0.544", "O -0.805 0.286 -2.425", "O -0.542 -1.019 -1.853", "O 1.522 0.519 -1.564", "O -2.952 1.040 -0.898", "O -2.094 -0.791 0.815", "H 2.768 -1.042 2.145", "H 2.686 1.925 1.249", "H 0.122 1.301 3.531", "H -1.567 0.610 -1.880", "H -0.909 -0.651 0.646", "H 1.772 1.099 -0.798", "H 0.714 0.907 -1.996", "H -3.813 0.931 -1.334", "H -2.958 1.939 -0.531", "H -2.355 -1.676 0.509", "H -2.532 -0.134 0.199"], "intermediate 3": ["O 1.648 0.774 1.568", "Si 1.790 -0.387 0.424", "O 2.053 -1.802 1.178", "O 2.992 -0.143 -0.641", "O 0.303 -0.447 -0.325", "Si -0.436 0.893 -1.572", "F -1.102 2.044 -2.569", "F -1.581 -0.264 -1.904", "F 0.629 0.324 -2.715", "O 0.609 2.819 0.093", "O 0.897 1.913 -0.997", "O -1.231 -2.456 0.266", "O -1.505 1.452 -0.194", "O -2.463 -0.256 1.442", "H 2.392 0.943 2.168", "H 2.331 -2.581 0.671", "H 2.909 0.634 -1.218", "H 1.042 2.345 0.843", "H -2.172 -1.136 1.114", "H -1.652 -2.916 -0.479", "H -0.275 -1.263 -0.150", "H -1.043 2.164 0.307", "H -1.894 0.767 0.468", "H -0.808 -3.147 0.801", "H -3.433 -0.276 1.423"], "saddle 4": ["O 1.163 -0.081 1.951", "Si 1.851 -0.128 0.458", "O 3.077 -1.197 0.560", "O 2.397 1.298 -0.096", "O 0.628 -0.575 -0.542", "Si -1.018 0.843 -1.598", "F -2.164 1.725 -2.368", "F -1.681 -0.657 -1.804", "F 0.011 0.607 -2.872", "O -0.356 3.028 -0.108", "O 0.090 2.167 -1.182", "O -0.715 -2.841 0.166", "O -1.739 0.890 -0.001", "O -1.479 -0.772 1.730", "H 1.704 0.028 2.748", "H 3.708 -1.265 -0.173", "H 1.697 1.803 -0.578", "H -0.684 3.810 -0.589", "H -1.326 -3.234 -0.478", "H -0.229 -3.585 0.555", "H 0.186 -1.447 -0.384", "H -1.548 1.749 0.432", "H -1.643 0.031 0.846", "H -1.363 -1.645 1.271", "H -0.570 -0.553 2.057"], "the products' complex": ["O 1.372 0.149 -1.354", "Si 0.355 1.451 -1.288", "O -1.051 1.201 -2.052", "O 1.144 2.701 -1.974", "O 0.072 1.661 0.313", "Si -2.100 -1.801 -0.048", "F -3.273 -2.875 0.326", "F -3.146 -0.528 0.193", "F -0.988 -3.065 -0.218", "O -1.309 -0.085 1.953", "O -1.023 -1.275 1.199", "O 2.060 1.032 2.135", "O -1.893 -1.324 -1.639", "O 1.534 -1.195 0.897", "H 1.704 -0.177 -2.205", "H -1.470 0.309 -1.943", "H 0.681 3.537 -2.138", "H -0.918 0.621 1.379", "H 0.537 -1.342 1.071", "H 1.803 1.119 3.068", "H 2.975 1.354 2.083", "H -1.285 -1.880 -2.151", "H 1.811 -0.418 1.492", "H 1.568 -0.808 -0.035", "H 0.837 1.640 0.934"], "intermediate 4": ["O -2.103 -1.190 0.824", "Si -0.528 -1.227 1.196", "O 0.400 -1.816 -0.051", "O -0.444 -2.207 2.494", "O 0.070 0.239 1.486", "Si 0.560 1.781 1.316", "F -0.377 2.798 0.458", "F -0.103 2.323 2.743", "F 2.057 2.144 1.834", "O -0.065 -0.630 -2.565", "O -0.307 0.746 -2.225", "O 1.387 1.432 -0.321", "O 2.951 -0.644 -0.223", "O -2.745 0.633 -1.089", "H -2.403 -0.546 0.136", "H 0.308 -2.756 -0.274", "H 0.422 -2.443 2.860", "H 0.172 -1.040 -1.698", "H -1.236 0.739 -1.858", "H 2.078 0.691 -0.309", "H 0.754 1.211 -1.070", "H 2.198 -1.274 -0.223", "H 3.439 -0.821 -1.042", "H -3.467 0.371 -1.684", "H -3.020 1.486 -0.712"]}, "run_times": ["search by a learned potential (OrbMol-v2) plus a model of solvation (25 atoms): 1,485 s on 32 vCPUs (AMD EPYC).", "convergence of saddles, with the descents to their ends, by B3LYP-D4 in C-PCM water, in PySCF, 10 runs (25 atoms): 428 to 1,042 s each on 8 vCPUs (AMD EPYC, Intel Xeon).", "relaxation of the lowest candidates by B3LYP-D4 in C-PCM water, in PySCF, 7 runs (25 atoms): 208 to 501 s each on 8 vCPUs (AMD EPYC, Intel Xeon).", "vibrations by B3LYP-D4 in C-PCM water, in PySCF, 11 runs (12 to 25 atoms): 113 to 1,255 s each on 16 vCPUs (AMD EPYC, Intel Xeon).", "def2-TZVPD single points in PySCF, in four functionals in SMD water, and in ωB97M-V also in C-PCM and a vacuum, 15 runs (25 atoms): 439 to 890 s each on 8 vCPUs (AMD EPYC, Intel Xeon).", "search by a learned potential (OrbMol-v2) plus a model of solvation, 2 runs (12 to 13 atoms): 83 to 121 s each on 16 vCPUs (AMD EPYC, Intel Xeon).", "relaxation of the lowest candidates by B3LYP-D4 in C-PCM water, in PySCF, 5 runs (4 to 13 atoms): 19 to 435 s each on 4 vCPUs (AMD EPYC).", "vibrations by B3LYP-D4 in C-PCM water, in PySCF, 4 runs (4 to 13 atoms): 13 to 184 s each on 4 vCPUs (AMD EPYC, Intel Xeon).", "search by a learned potential (OrbMol-v2) plus a model of solvation, 3 runs (4 to 9 atoms): 26 to 208 s each on 4 vCPUs (AMD EPYC).", "def2-TZVPD single points in PySCF, in four functionals in SMD water, and in ωB97M-V also in C-PCM and a vacuum, 5 runs (4 to 13 atoms): 22 to 238 s each on 4 vCPUs (AMD EPYC, Intel Xeon)."]}